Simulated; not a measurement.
{"formula": "LaCrAl5", "space_group": "P4/mmm", "property": "Bader charges", "method": {"name": "r²SCAN, with Bader's analysis of the density", "program": "our DFT code", "known_error": "In our tests on over 100 crystals, our DFT code's and VASP's mean charges of an element differed by 0.01 e in the median, and by about 0.3 e at most, in perchlorates, where our DFT code's match a calculation with all the electrons."}, "notes": ["Sites are numbered by element in the order of the structure's list, and are given only where an element's atoms differ by 0.05 e or more.", "A Bader charge is not an oxidation state: in a salt it's usually smaller, and in an alloy it also counts how the atoms share the space.", "Our own script averages the atoms' charges, and gives any maximum of the density on a bond between two like atoms of a non-metal or metalloid to those atoms.", "Electrons between the atoms, as in an electride, count as an atom's unless the density has a maximum there.", "The remaining notes are on the crystal's structure and ground state.", "r²SCAN puts the magnetic metals Cr, Fe and Co too low in energy beside many of their compounds, so one that has been made can seem unstable, most of all where that element is among its competing phases.", "r²SCAN can give a metal moments that are too large, or that the real one lacks, and can choose the wrong order."], "values": {"mean_charges_e": {"La": 1.0, "Cr": -0.75, "Al": -0.05}, "charges_of_unlike_sites_e": {"Al1": -0.41, "Al2": 0.04}, "mean_basin_volumes_Å3": {"La": 21.9, "Cr": 19.4, "Al": 20.0}}, "structure": {"cell": {"a": 4.456, "c": 7.126}, "sites": [["La", "1a", 0, 0, 0], ["Cr", "1b", 0, 0, 0.5], ["Al", "1c", 0.5, 0.5, 0], ["Al", "4i", 0, 0.5, 0.3092]], "relaxed_in": "r²SCAN", "starting_structure": "a guess, made by putting other elements into a known structure and scaling its cell"}, "ground_state": {"method": "r²SCAN", "program": "our DFT code", "energy_above_hull_meV_per_atom": 193, "magnetic_order": "antiferromagnetic"}, "run_times": {"this_property": ["Our DFT code, r²SCAN single point with Bader charges (14 atoms, 324 k-points, spin-polarised): 19 s on 16 vCPUs (AMD EPYC)."]}}